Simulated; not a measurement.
{"formula": "CeRu2Si2", "space_group": "I4/mmm", "property": "the elastic constants, and the bulk, shear and Young's moduli, in a hybrid", "method": {"name": "small strains in a hybrid, starting from the crystal as relaxed in B3LYP", "program": "dft", "run_in": "B3LYP", "as_run": ["There are no reliable elastic constants in B3LYP. A cell's moments in r²SCAN differ between the two k-meshes, so it can't correct for the coarse k-mesh."], "in_general": "The crystal is strained slightly along each independent direction, in the hybrid that relaxed it and its own magnetic order. Each cell's atoms are relaxed on a coarse k-mesh, and r²SCAN's change of stress on a fine one corrects for that, except in a magnetic or correlated insulator, or where a strain nearly closes r²SCAN's gap. The moduli are Hill's means at 0 K. The DFT code relaxes the crystal and each strained cell's atoms, and gives the stresses. Our own scripts combine them and fit the constants."}, "caution": "Some of these results are doubtful; see the notes after them.", "structure": {"cell": {"a": 4.261, "c": 9.997}, "sites": [["Ce", "2a", 0, 0, 0], ["Ru", "4d", 0, 0.5, 0.25], ["Si", "4e", 0, 0, 0.3558]], "relaxed_in": "B3LYP", "starting_structure": "a measured one from the Crystallography Open Database"}, "values": {"bulk_modulus_in_GPa": null, "shear_modulus_in_GPa": null, "Young's_modulus_in_GPa": null}, "notes_on_the_results": {"notes": ["There are no reliable elastic constants in B3LYP. A cell's moments in r²SCAN differ between the two k-meshes, so it can't correct for the coarse k-mesh.", "A linear fit to the stresses all the same gives, in GPa, C₁₁ = 264, C₁₂ = 109, C₁₃ = 59.1, C₃₃ = 162, C₄₄ = 65.0, C₆₆ = 111 (atoms relaxed under strains of about 2%, x along a and y in the plane of a and b, averaged over magnetic domains). Hill's mean of those gives a bulk modulus of 122 GPa and a shear modulus of 76.9 GPa. These numbers may be far off, and don't count as results."]}, "run_times": {"this_calculation": ["r²SCAN relaxation in a fixed cell for the elastic constants, 7 runs (5 atoms, 16×16×16 k-mesh, spin-polarised): from 1.8 min to 8.0 min (both of those: 3 steps) on 16 vCPUs (AMD EPYC), summing to 36 min.", "B3LYP relaxation in a fixed cell for the elastic constants, 7 runs (5 atoms, 128 k-points, spin-polarised): from 2.1 min (4 steps) to 16 min (6 steps) on 16 vCPUs, summing to 46 min.", "r²SCAN single point for the elastic constants, 13 runs (5 atoms, spin-polarised): from 30 s (128 k-points) to 77 s (243 k-points) on 4 vCPUs (AMD EPYC), summing to 11 min.", "r²SCAN single point for the elastic constants, 7 runs (5 atoms, 16×16×16 k-mesh, spin-polarised): 2.6 to 9.8 min each on 16 vCPUs, summing to 38 min.", "B3LYP single point for the elastic constants, 6 runs (5 atoms, 243 k-points, spin-polarised): 3.1 to 11 min each on 16 vCPUs, summing to 38 min.", "Together these used 43 vCPU-hours."]}}